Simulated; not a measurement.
{"formula": "Co3Pt", "space_group": "C2/m", "property": "magnetocrystalline anisotropy and orbital moments", "method": {"name": "r²SCAN with spin–orbit coupling, in the projected form, by second variation, summed by tetrahedra, without the spins' canting", "program": "dft", "known_error": "On 20 ferromagnetic metals in our tests, given their measured structures and orders, it had the measured easy direction for 16 and the anisotropy constant within a factor of two for 10, but another order can reverse its sign. r²SCAN has no unique form for spins that can tilt. On 60 random magnets with small cells, in the DFT code but with smearing, older PAW data and coarser k-meshes, the spin–orbit part in its multicollinear form, which we trust less, differed from the projected form's by a median of 21%, and had the other sign for 6."}, "notes": ["The anisotropy field is 2K/M, the magnetic hardness is √(K/μ₀M²), and the bound on the energy product is for a coercivity as large as that field.", "With so heavy an element, second variation can be a third off a self-consistent result.", "The anisotropy is for 0 K, and includes the dipolar energy. We haven't tested the orbital moments against measurements.", "An element's sites are numbered as they come in the structure.", "The remaining notes are on the crystal's structure and ground state.", "r²SCAN puts the magnetic metals Cr, Fe and Co too low in energy beside many of their compounds, so one that has been made can seem unstable, most of all where that element is among its competing phases.", "r²SCAN can give a metal moments that are too large, or that the real one lacks, and can choose the wrong order."], "caution": "The crystal's structure or ground state is in some doubt; see the notes after the results.", "structure": {"cell": {"a": 8.483, "b": 2.639, "c": 4.44, "beta": 102.33}, "sites": [["Co", "2a", 0, 0, 0], ["Co", "4i", 0.2555, 0, 0.7737], ["Pt", "2d", 0, 0.5, 0.5]], "relaxed_in": "r²SCAN", "starting_structure": "a calculated one from the Alexandria database"}, "values": {"anisotropy_constant_MJ_per_m3": 5.75, "anisotropy_energy_meV_per_magnetic_atom": 0.58, "easy_axis": "[−0.61 0 1]", "hard_axis": "[0.47 0 1]", "direction_is_clear_of_the_k_point_error": true, "anisotropy_field_T": 9.9, "magnetic_hardness_parameter": 1.83, "bound_on_the_energy_product_kJ_per_m3": 428, "spin_magnetisation_T": 1.47, "orbital_moments_μB": {"spins along [−0.61 0 1]": {"Co1": 0.079, "Co2": 0.084, "Pt": 0.091}, "spins along b": {"Co1": 0.06, "Co2": 0.079, "Pt": 0.099}}}, "measured": ["Measured on Co3Pt (hcp, P63/mmc): magnetic anisotropy constant 2 MJ/m³ (uniaxial Ku, rounded to one digit).", "Measured on Co3Pt (phase not stated): magnetic anisotropy constant 2 MJ/m³ (K1).", "Measured on Co3Pt (hexagonal, P63/mmc): saturation magnetisation 1.382 T.", "Measured on Co3Pt (phase not stated): saturation magnetisation 1.382 T (chemically ordered)."], "ground_state": {"method": "r²SCAN", "program": "dft", "energy_above_hull_meV_per_atom": 87, "magnetic_order": "ferromagnetic"}, "notes_on_the_results": {"notes": ["Spin–orbit coupling is added to the collinear state by second variation. In r²SCAN the spin moments within atomic spheres are Co1 2.02, Co2 2.06, Pt 0.37 μB. The magnetic atoms are taken to be those of Co1 and Co2.", "The easiest direction is [−0.61 0 1]. Spins along b cost 0.58 meV per magnetic atom more, and along [0.47 0 1], the hardest, 0.77. The barrier between the first two is K = 5.75 MJ/m³, to within about 0.14 from the k-points and how they are summed.", "In meV per magnetic atom, the energy along b less that along [−0.61 0 1] is made of +0.59 from spin–orbit coupling in second variation with smearing, +0.00 from removing the smearing and −0.01 from the dipolar fields between the atoms (without a sample's shape). Half the change in each element's spin–orbit energy is Co +0.06, Pt +0.50. That splits what two elements cause together equally between them, and would add up to the first part if second order were exact.", "Orbital moments are means over a site's atoms, projected on orthogonalised (Löwdin) atomic orbitals, in second variation, and positive where parallel to the atom's spin.", "The dipolar part is summed over the spin density of the run without spin–orbit coupling. It leaves out each atom's field on itself, taking an atom to be all the points that lie nearest to it. With touching spheres as the atoms, it would be +0.00 meV per magnetic atom, in place of −0.01.", "In its projected form, r²SCAN sees the spin density only along the direction that is being tested, so a tilt of the spins away from that direction has no exchange field. Symmetry lets the spins cant when they lie along some of these directions. The projected form leaves out the energy of that canting, which can exceed the whole anisotropy, and reverse its sign.", "The finest k-mesh has 21,168 points. The directions' energies are summed on it by tetrahedra, which have no smearing but converge more slowly with the k-mesh. The density, the spin and orbital moments and the elements' shares have a Gaussian smearing of 0.1 eV. The PAW data and the cutoff, of 627 eV, are the defaults of the DFT code.", "The remaining notes are on the crystal's structure and ground state.", "The crystal lies 87 meV per atom above another structure of this formula, one from the Materials Project in space group P6_3/mmc."]}, "run_times": {"this_property": ["r²SCAN single point (4 atoms, 784 k-points, spin-polarised): 43 s on 4 vCPUs (Intel Xeon).", "NumPy and SciPy, dipolar sum over the spin density: 2 s on 4 vCPUs (Intel Xeon).", "r²SCAN single point with force-theorem magnetic anisotropy, continued from the converged state, 2 runs (4 atoms, 784 k-points, spin-polarised): 6.8 min (6,272-point k-mesh for the non-self-consistent bands) and 16 min (21,168-point k-mesh for the non-self-consistent bands) on 4 vCPUs (Intel Xeon).", "Together these used 94 vCPU-minutes."]}}